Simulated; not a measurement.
{"formula": "InSb", "space_group": "F-43m", "property": "the elastic constants, and the bulk, shear and Young's moduli, in a hybrid", "method": {"name": "small strains in a hybrid, starting from the crystal as relaxed in r²SCANh", "program": "dft", "run_in": "r²SCANh", "as_run": ["The DFT code strained the relaxed crystal in r²SCANh. Its stresses are corrected for a coarse k-mesh by runs of r²SCAN. r²SCAN has next to no gap there, so that correction is rough. With unscreened exchange a metal's shear constants may be further off."], "in_general": "The crystal is strained slightly along each independent direction, in the hybrid that relaxed it and its own magnetic order. Each cell's atoms are relaxed on a coarse k-mesh, and r²SCAN's change of stress on a fine one corrects for that, except in a magnetic or correlated insulator, or where a strain nearly closes r²SCAN's gap. The moduli are Hill's means at 0 K. The DFT code relaxes the crystal and each strained cell's atoms, and gives the stresses. Our own scripts combine them and fit the constants."}, "caution": "Some of these results are doubtful; see the notes after them.", "structure": {"cell": {"a": 6.533}, "sites": [["In", "4a", 0, 0, 0], ["Sb", "4c", 0.25, 0.25, 0.25]], "relaxed_in": "r²SCANh", "starting_structure": "a measured one from the Crystallography Open Database"}, "values": {"bulk_modulus_in_GPa": 46, "shear_modulus_in_GPa": 24, "Young's_modulus_in_GPa": 61}, "notes_on_the_results": {"notes": ["The DFT code strained the relaxed crystal in r²SCANh. Its stresses are corrected for a coarse k-mesh by runs of r²SCAN. r²SCAN has next to no gap there, so that correction is rough. With unscreened exchange a metal's shear constants may be further off.", "Elastic constants in GPa (atoms relaxed under strains of about 2%): C₁₁ = 66.9, C₁₂ = 34.8, C₄₄ = 31.3.", "A polycrystal, by Hill's mean: bulk modulus 45.5 GPa, shear modulus 23.9 GPa, Young's modulus 61.1 GPa, Poisson's ratio 0.28.", "With 1,000 k-points on the coarse mesh in place of 729, the bulk and shear moduli are 45.6 and 23.9 GPa, and single strains' stiffnesses move by up to 1%.", "Held at the hybrid's lattice and not its own, and with its atoms relaxed, r²SCAN gives a bulk modulus of 45.7 GPa and a shear modulus of 22.6 GPa."], "on_the_method": {"caveats": ["With 1,000 k-points on the coarse mesh in place of 729, the bulk and shear moduli are 45.6 and 23.9 GPa, and single strains' stiffnesses move by up to 1%."]}}, "run_times": {"this_calculation": ["r²SCAN relaxation in a fixed cell for the elastic constants (2 atoms, 18×18×18 k-mesh, 1 step): 11 s on 4 vCPUs (AMD EPYC).", "r²SCAN relaxation in a fixed cell for the elastic constants, 2 runs (2 atoms, 18×18×18 k-mesh, 3 steps): 46 to 47 s each on 16 vCPUs (Intel Xeon).", "r²SCANh relaxation in a fixed cell for the elastic constants, 2 runs (2 atoms, 9×9×9 k-mesh, 3 steps): 2.7 to 2.9 min each on 16 vCPUs (AMD EPYC).", "r²SCAN single point for the elastic constants, 6 runs (2 atoms): from 4 s (9×9×9 k-mesh) to 21 s (18×18×18 k-mesh) on 4 vCPUs (AMD EPYC), summing to 67 s.", "r²SCANh single point for the elastic constants, 2 runs (2 atoms, 10×10×10 k-mesh): 58 to 85 s each on 16 vCPUs (AMD EPYC).", "Together these used 2.6 vCPU-hours."]}}